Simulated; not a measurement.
{"material": "amorphous Ge₄₀As₂₅S₃₅", "nominal_atomic_percent": {"As": 25.0, "Ge": 40.0, "S": 35.0}, "how_its_cells_were_made": "A learned potential (a NEP) cooled 6 melts of about 100 atoms (starting temperature 1200 K) at 0.7 K/ps, under 0.3 GPa, and another, PET-MAD, annealed them. VASP, in r²SCAN+rVV10 without spin, then relaxed each glass's atoms and volume at 0 K. The melts were cooled under a load, which was chosen to bring six trial glasses near their measured densities. So fast a quench leaves more disorder than a real glass has, and the composition may really crystallise or unmix.", "cell": "Number 4 of 6. One cell's values scatter about the glass's.", "atoms_in_the_cell": {"As": 26, "Ge": 41, "S": 36}, "structure": {"method": "A learned potential's quench, last relaxed in r²SCAN+rVV10 by our DFT code.", "cubic_cell_side_angstrom": 13.579, "positions_angstrom": {"As": [[5.6, 8.08, 0.01], [12.37, 6.64, 7.43], [10.3, 5.93, 8.71], [9.82, 6.26, 12.49], [2.21, 3.12, 11.46], [2.42, 10.01, 2.63], [0.21, 12.29, 1.26], [0.41, 6.46, 10.73], [0.27, 5.08, 8.68], [12.58, 9.23, 12.43], [4.75, 13.33, 2.1], [11.17, 3.89, 9.76], [4.49, 4.39, 0.67], [3.9, 8.06, 3.25], [10.75, 3.24, 2.46], [11.66, 12.85, 11.31], [6.08, 9.39, 2.82], [13.34, 12.11, 5.37], [2.48, 2.82, 0.33], [13.38, 1.14, 1.21], [11.99, 1.26, 3.27], [3.49, 0.42, 6.83], [11.32, 9.56, 10.31], [3.23, 11.0, 4.76], [4.93, 10.37, 12.92], [2.52, 10.15, 12.48]], "Ge": [[3.65, 0.61, 0.08], [5.9, 7.34, 11.3], [1.5, 9.19, 8.19], [5.0, 2.67, 6.7], [8.31, 13.21, 3.35], [2.0, 6.84, 5.07], [8.12, 7.23, 3.33], [12.18, 12.69, 7.54], [9.67, 7.66, 10.51], [0.24, 2.35, 4.64], [9.08, 5.08, 6.66], [9.75, 11.3, 0.81], [8.67, 2.06, 2.98], [9.56, 11.17, 6.74], [1.15, 10.2, 5.92], [1.89, 2.18, 7.87], [7.45, 8.3, 7.65], [9.1, 2.77, 10.68], [6.58, 4.98, 6.75], [6.44, 4.55, 3.37], [4.5, 10.93, 1.69], [3.66, 6.82, 0.99], [11.26, 4.44, 4.54], [2.82, 5.45, 8.48], [11.87, 1.23, 12.78], [12.0, 11.45, 13.3], [11.93, 5.38, 11.58], [8.22, 0.33, 7.77], [10.93, 8.0, 0.16], [3.83, 1.46, 10.47], [6.7, 10.39, 4.97], [3.08, 9.87, 10.06], [0.18, 4.82, 4.82], [1.91, 12.5, 13.02], [3.32, 13.05, 9.02], [7.13, 4.16, 9.67], [7.04, 13.45, 1.31], [0.08, 6.02, 1.13], [0.49, 13.19, 11.14], [13.05, 8.15, 9.22], [1.96, 13.08, 5.14]], "S": [[9.14, 9.13, 0.88], [6.25, 6.31, 4.78], [5.34, 2.54, 9.13], [5.67, 9.41, 6.65], [11.96, 7.19, 2.01], [0.23, 1.91, 11.13], [8.16, 11.58, 8.37], [1.05, 4.8, 2.66], [2.09, 1.3, 3.79], [8.86, 9.79, 5.1], [10.09, 2.47, 12.82], [11.48, 10.28, 7.25], [2.95, 3.9, 6.58], [6.82, 12.68, 4.97], [12.92, 4.39, 13.35], [9.36, 0.75, 9.78], [7.41, 2.08, 1.08], [0.35, 8.44, 4.8], [10.13, 13.3, 6.21], [10.46, 3.34, 6.39], [7.42, 2.99, 4.59], [2.77, 7.52, 7.22], [8.03, 12.24, 13.27], [1.14, 12.39, 9.16], [3.95, 7.76, 10.24], [7.65, 5.47, 1.79], [4.67, 11.32, 9.42], [4.42, 3.81, 2.85], [7.6, 8.65, 10.35], [10.14, 12.06, 2.86], [9.95, 6.3, 4.92], [1.59, 7.4, 0.2], [5.22, 0.74, 12.07], [6.37, 5.18, 11.57], [6.02, 6.52, 8.24], [13.46, 1.77, 6.79]]}}, "density": {"method": "The volume that VASP's r²SCAN+rVV10 gave after the learned potential's quench.", "known_error": "It was about 4% under the measured density in 32 chalcogenide glasses and films.", "g_per_cm3": 4.03}, "thermal_conductivity": {"method": "Calculated by the harmonic theory of Allen and Feldman, in r²SCAN+rVV10 without spin, by our plane-wave PAW DFT code. That relaxed the cell's atoms again at its volume, to 0.003 eV/Å, and found its force constants by perturbation theory, at 300 eV and Γ. They were interpolated to 4×4×4 wavevectors, with the long-ranged forces of the Born charges. A mode's diffusivity sums its couplings to the others by the heat flux, and we gave that sum's delta function a Gaussian's standard deviation of 0.55 meV, which is four spacings of the lower half of the modes. The modes have Bose–Einstein statistics, and the structure is frozen at every temperature. Anharmonicity, the long free paths of sound waves, any electrons' heat and a film's interfaces are left out.", "known_error": "It usually reads low, and it failed its check on changes. For about 35 chalcogenide glasses and films at room temperature, it gave a median of about 0.75 of the measured value, and 0.6 to 1.15 for eight in ten. Most bulk selenides read about 0.7, as did Ge₂Sb₂Te₅, the best-measured film, while one laboratory's films and two Te-rich glasses mostly read high. It followed the changes among bulk Ge–Ga–Se glasses, but among like tellurides it did worse than assuming none. Other temperatures are unchecked, and many such glasses soften or crystallise below 600 K.", "at_300_k_w_per_m_k": 0.242, "along_x_y_and_z_at_300_k_w_per_m_k": [0.242, 0.257, 0.227], "by_temperature_w_per_m_k": {"100 K": 0.204, "150 K": 0.224, "200 K": 0.234, "250 K": 0.239, "300 K": 0.242, "400 K": 0.245, "500 K": 0.246, "600 K": 0.247}}, "dielectric_response": {"method": "Perturbation theory in r²SCAN+rVV10 by our DFT code, on one shifted k-point, with the ions' part from the harmonic modes at Γ. One soft mode can dominate that part in a cell.", "known_error": "These weren't checked against measurements, and defect levels in a quenched cell's gap can inflate them. In 99 chalcogenide cells the electronic constant was a median 6% above that of a method in VASP, and the static one 9%. In this cell, the program warned that the k-points may be too few for this response.", "electronic_dielectric_constant": 10.7, "static_dielectric_constant": 16.2, "mean_born_charges_e": {"As": -0.47, "Ge": 2.08, "S": -2.03}}, "run_times": ["r²SCAN+rVV10 relaxation, perturbation theory with a field and Allen–Feldman sums in our DFT code (103 atoms): 731 s on 16 vCPUs (AMD EPYC)."]}